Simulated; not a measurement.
{"formula": "CdBeS2", "space_group": "I-42d", "property": "point defect", "of": {"defect": "Cd on S's site"}, "method": {"name": "HSE06 supercell at one k-point, with the atoms held where r²SCAN left them after a search in PBEsol, and corrected for its size", "program": "VASP 6.6.1, with our DFT code for the band gap and the permittivities, and pydefect 0.10.1 for the correction"}, "notes": ["Charges from +2 to −4 were calculated, in a supercell of 48 atoms whose images lie 10.0 Å apart. There, at one mean-value k-point, away from Γ, VASP relaxed 22 defect structures with PBEsol, and then, with r²SCAN, the best at each charge that the defect held. A relaxation stops, often at its first step in the second functional, once it is predicted to gain under 4 meV more in the first or 8 meV in the second, and that gain is counted. One that runs out of steps may have up to 50 meV left. The size correction (after Kumagai and Oba) uses a static permittivity of 8.9 to 9.0 by axis.", "Only the nearest neighbours are listed, so longer bonds may be left out.", "The remaining notes are on the crystal's structure and ground state.", "The gap in r²SCAN is typically 20 to 30% too narrow, by our tests."], "caution": "Some of these results are doubtful; see the notes after them.", "values": {"host_band_gap_eV": 3.52, "stable_charges": [2, 1, 0, -1, -2], "transition_levels": [{"charges": "+2/+1", "above_valence_band_eV": 2.23, "below_conduction_band_eV": 1.29}, {"charges": "+1/0", "above_valence_band_eV": 2.52, "below_conduction_band_eV": 1.0}, {"charges": "0/-1", "above_valence_band_eV": 3.29, "below_conduction_band_eV": 0.23}, {"charges": "-1/-2", "above_valence_band_eV": 3.44, "below_conduction_band_eV": 0.08}]}, "structure": {"cell": {"a": 5.47, "c": 10.183}, "sites": [["Cd", "4a", 0, 0, 0], ["Be", "4b", 0, 0, 0.5], ["S", "8d", 0.3137, 0.25, 0.125]], "relaxed_in": "r²SCAN", "starting_structure": "a calculated one from the Alexandria database"}, "ground_state": {"method": "r²SCAN", "program": "our DFT code", "energy_above_hull_meV_per_atom": 36, "magnetic_order": "none"}, "notes_on_the_results": {"notes": ["VASP then ran HSE06 on five of the defect's structures and on the perfect cell, with the atoms held. Those are the states that were stable in r²SCAN or might become so, and the hybrid hasn't tested any other charge. The valence-band top is the perfect cell's highest level, moved by r²SCAN's step from its k-point to the true top, and the gap of 3.5 eV is HSE06's by our DFT code.", "As the Fermi level rises through the gap, the defect's charge goes from +2 to +1, then 0, then −1, then −2. (+2/+1) lies 2.23 eV above the valence-band top and 1.29 eV below the conduction-band bottom. (+1/0) lies 2.52 eV above the valence-band top and 1.00 eV below the conduction-band bottom. (0/−1) lies 3.29 eV above the valence-band top and 0.23 eV below the conduction-band bottom. (−1/−2) lies 3.44 eV above the valence-band top and 0.08 eV below the conduction-band bottom.", "Counting from the valence-band top, the study from r²SCAN's energies, in the same gap, has (+2/+1) at 2.19 eV; (+1/0) at 2.52 eV; (0/−1) at 3.26 eV; (−1/−2) at 3.47 eV.", "At a charge of −2, it has 2 Be at 2.38 Å and 3 Cd at 2.67 to 2.81 Å, where S had 2 Be at 2.13 Å and 2 Cd at 2.54 Å, and lies 0.4 Å off the site, and one Cd atom has moved 1.3 Å towards the defect's site. At a charge of −1, with one unpaired electron and 73% of the atoms' spin on one Cd and two Be, it has 2 Be at 2.33 to 2.35 Å and 2 Cd at 2.77 Å, where S had 2 Be at 2.13 Å and 2 Cd at 2.54 Å, and lies 0.5 Å off the site. At a charge of 0, it has 2 Be at 2.39 to 2.51 Å and 2 Cd at 2.79 Å, where S had 2 Be at 2.13 Å and 2 Cd at 2.54 Å, and lies 0.4 Å off the site. At a charge of +1, with one unpaired electron and 40% of the atoms' spin on two Cd, it has 2 Be at 2.48 to 2.59 Å and 2 Cd at 2.82 Å, where S had 2 Be at 2.13 Å and 2 Cd at 2.54 Å, and lies 0.5 Å off the site. At a charge of +2, it has 2 Be at 2.69 Å, 2 Cd at 2.87 Å and 1 S at 3.19 Å, where S had 2 Be at 2.13 Å and 2 Cd at 2.54 Å.", "That near the conduction-band bottom, and at so high a charge, (−1/−2) may not lie in the gap at all, given the error of the correction for the cell's size.", "The charge −1 is stable by only 0.07 eV, which is within this method's error, so it may not be stable at all. HSE06 often makes so wide a gap too narrow, by a few tenths of an eV or, in the widest, by over 2 eV, so levels may lie further from one edge or both than is given, and one just inside the true gap may be missed."], "on_the_method": {"known_error": "This sort of defect wasn't checked systematically, but donors' levels deeper than 0.1 eV were 0.3 eV from measured ones on average, and anion vacancies' 0.5 eV."}}, "run_times": {"this_property": ["Our DFT code, r²SCAN single point (8 atoms, 75 k-points): 7 s on 4 vCPUs (Intel Xeon).", "Our DFT code, HSE06 single point (8 atoms, 75 k-points): 28 s on 16 vCPUs (Intel Xeon).", "Our DFT code, r²SCAN single point with band energies (8 atoms, 147 k-points, bands at 4 k-points): 8 s on 4 vCPUs (Intel Xeon).", "Our DFT code, r²SCAN DFPT Γ-point phonons, permittivity and Born charges with their ground state (8 atoms, 5×5×5 k-mesh, further k-points of its own for the field's response): 19 s on 16 vCPUs (AMD EPYC).", "pydefect, finite-size charge corrections, 28 runs: 2 to 4 s each on 4 vCPUs (Intel Xeon), summing to 68 s.", "Its runs, timed or not, include those on the perfect crystal, and the semilocal search for the defect's structures."]}}